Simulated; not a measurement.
{"formula": "Pt2HfGe", "space_group": "Cmcm", "property": "band gap", "method": {"name": "HSE06, without phonons or spin–orbit coupling", "program": "dft", "known_error": "In our tests HSE06 closed several narrow gaps, of up to 0.3 eV, and an optical one of 0.75 eV. A zero can also be false where the real crystal has a lower symmetry."}, "structure": {"cell": {"a": 3.807, "b": 10.031, "c": 6.976}, "sites": [["Pt", "8f", 0, 0.1305, 0.0491], ["Hf", "4c", 0, 0.4509, 0.25], ["Ge", "4c", 0, 0.7331, 0.25]], "relaxed_in": "r²SCAN", "starting_structure": "a guess, made by putting other elements into a known structure and scaling its cell"}, "values": {"band_gap_eV": 0.0, "band_gap_with_spin_orbit_eV": null}, "ground_state": {"method": "r²SCAN", "program": "dft", "energy_above_hull_meV_per_atom": 100, "band_gap_eV": 0.0, "band_gap_with_spin_orbit_eV": 0.0, "magnetic_order": "none"}, "notes_on_the_results": {"notes": ["HSE06 with spin–orbit coupling wasn't run, since so plain a metal would have no gap with it either."]}, "run_times": {"this_property": ["HSE06 single point with band energies (8 atoms, 108 k-points, bands at 10 k-points): 31 s on 16 vCPUs (AMD EPYC)."]}}